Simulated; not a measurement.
{"pair": "Kr–Cs", "atomic_numbers": [36, 55], "series": ["Short-range repulsion between Kr and another atom", "Short-range repulsion between Cs and another atom"], "about": "The energy of two neutral atoms as they're pushed together, over that of the separate atoms in the same method. It sets how an ion scatters and slows in plasma etching, sputtering and implantation. Each value is that of the lowest electronic state found with the nuclei at rest. A real collision can be too fast to stay in that state, and can eject electrons, and in a solid the neighbours change the last few eV.", "method": "All-electron calculations in PySCF, spin-unrestricted, with scalar relativity (spin-free X2C), Gaussian nuclei, density fitting and no spin–orbit coupling. The basis is Dyall's uncontracted all-electron triple-zeta one, to which we added even-tempered diffuse functions, and d and f functions in its gaps. It has no counterpoise correction. Of the functionals, r²SCAN is the main one, and only ωB97M-V has a term for dispersion.", "search": "At each distance r²SCAN searched the spins and the numbers of filled σ, π, δ and φ orbitals, in the like double-zeta basis, with real orbitals and the symmetry C2v. It moved one electron at a time, tried the neighbouring distances' configurations and orbitals, and tried opposite spins on the two atoms. The other methods ranked up to twelve of its configurations within 2 eV of its lowest, in that basis. Its own lowest few and each of theirs were then run in the triple-zeta basis, where each method gives its lowest. They all start from r²SCAN's orbitals, so they can miss a state that it puts higher or lacks, as where Hartree–Fock would part the two spins further, or slide into another of the same symmetry. No solution's stability was tested, so one may be a saddle point, and too high. For each free atom, up to eight within 2 eV were run in every method. A d-block atom was also run from every high-spin filling of its s and d orbitals, and of their hybrids. Under about 100 eV, Hartree–Fock then made a like search of its own for the pair, and gives the lower of its two results. MP2 and CCSD(T) weren't run on that search's states.", "correlated_methods": "CCSD(T) is unrestricted MP2 in the triple-zeta basis, plus the difference between CCSD(T) and MP2 in the double-zeta one, without its highest empty orbitals. For the pair it's the lowest over the configurations that are lowest in r²SCAN, ωB97M-V or MP2. A run with an amplitude over 0.6 has broken down, and isn't counted, for the pair or for an atom. CCSD(T) also needs the same Hartree–Fock determinant in both bases. So under 100 eV it isn't given where a jump in the difference between their MP2 correlation energies suggests otherwise, as at about 0.2% of points. MP2 and CCSD(T) correlate the outer 17 of the 91 electrons, and are given only at distances where a gap still lies between those and the rest. In MP2 tests of four heavy pairs that freeze shallow shells, that raised the repulsion by up to 4% at 20 to 110 eV, and by up to 16% at a few eV.", "formulas": "ZBL, Kr–C and Molière aren't calculations of this pair. They're the general screened Coulomb formulas that simulators of sputtering and implantation use, with the last two on Firsov's screening length, as in SDTrimSP's manual (Mutzke et al., report IPP 2019-02).", "numerical_checks": "A sample of 89 pairs was searched again, about twice as widely. Atoms with open d shells are the hardest to search, and there is one such atom in 39 of those pairs, and two in 14. Of the sample's 1845 distances, the second search was over 0.05 eV lower at 5 (at worst by 0.08 eV, for Mg–La at 2.2 Å, or 4% of its energy of 2.11 eV), and the first at 4 (at worst by 0.12 eV, for Br–Zr at 2 Å, or 7.1% of its energy of -1.67 eV). At 24 test geometries of 12 pairs, a much finer grid, exact integrals on the same density, and dropping fewer nearly dependent functions each moved r²SCAN's repulsion by at most 0.004 eV, and at most 0.7%.", "lab_check": "This sort of pair hasn't been checked against measurements, which we have only for pairs of noble gases. Pairs of noble gases missed our check against 26 curves of 14 pairs, which were fitted to the scattering of fast beams between 1954 and 1974, and mostly come from one review (Leonas, Sov. Phys. Usp. 15, 266 (1973)). At the middles of those curves, from 0.4 to 78 eV, r²SCAN's closest approach is off by a mean 5.4% (the mark was 5%, the signed mean is +3.7% and the worst 13%), CCSD(T)'s by 5.4% and the ZBL formula's by 9.7%. In its changes between pairs, of a mean 0.61 Å, r²SCAN is off by 21% (the mark was a third), with the right sign in 219 of the 222 over 0.1 Å.", "free_atoms_in_r²SCAN": {"Kr": {"spin": 0, "highest_filled_level_eV": -9.65}, "Cs": {"spin": 1, "highest_filled_level_eV": -2.32}}, "energies_eV": [{"distance_Å": 0.3, "r²SCAN": 11430.0, "LDA": 11401.9, "PBE0": 11423.4, "ωB97M-V": 11430.0, "Hartree–Fock": 11445.4, "ZBL": 11861.4, "Kr–C": 11177.5, "Molière": 11926.2}, {"distance_Å": 0.35, "r²SCAN": 7803.2, "LDA": 7779.7, "PBE0": 7799.1, "ωB97M-V": 7804.6, "Hartree–Fock": 7822.8, "ZBL": 7929.9, "Kr–C": 7454.0, "Molière": 8327.6}, {"distance_Å": 0.4, "r²SCAN": 5364.2, "LDA": 5344.9, "PBE0": 5361.0, "ωB97M-V": 5365.4, "Hartree–Fock": 5380.8, "MP2": 5375.4, "CCSD(T)": 5376.5, "ZBL": 5488.1, "Kr–C": 5133.9, "Molière": 5994.8}, {"distance_Å": 0.45, "r²SCAN": 3812.1, "LDA": 3795.4, "PBE0": 3810.0, "ωB97M-V": 3813.5, "Hartree–Fock": 3829.4, "MP2": 3823.5, "CCSD(T)": 3824.5, "ZBL": 3904.6, "Kr–C": 3629.3, "Molière": 4410.1}, {"distance_Å": 0.5, "r²SCAN": 2812.1, "LDA": 2798.1, "PBE0": 2810.7, "ωB97M-V": 2813.6, "Hartree–Fock": 2828.1, "MP2": 2823.4, "CCSD(T)": 2823.9, "ZBL": 2841.2, "Kr–C": 2621.8, "Molière": 3296.3}, {"distance_Å": 0.6, "r²SCAN": 1641.9, "LDA": 1631.9, "PBE0": 1641.1, "ωB97M-V": 1644.2, "Hartree–Fock": 1655.4, "MP2": 1651.7, "CCSD(T)": 1652.2, "ZBL": 1585.2, "Kr–C": 1440.9, "Molière": 1904.8}, {"distance_Å": 0.7, "r²SCAN": 987.9, "LDA": 979.1, "PBE0": 987.3, "ωB97M-V": 989.5, "Hartree–Fock": 1001.1, "MP2": 996.4, "CCSD(T)": 996.8, "ZBL": 932.2, "Kr–C": 835.0, "Molière": 1135.6}, {"distance_Å": 0.8, "r²SCAN": 604.6, "LDA": 597.9, "PBE0": 604.3, "ωB97M-V": 606.0, "Hartree–Fock": 614.9, "MP2": 610.4, "CCSD(T)": 611.0, "ZBL": 570.0, "Kr–C": 502.9, "Molière": 691.8}, {"distance_Å": 0.9, "r²SCAN": 388.7, "LDA": 383.5, "PBE0": 388.6, "ωB97M-V": 390.0, "Hartree–Fock": 397.1, "MP2": 393.2, "CCSD(T)": 393.7, "ZBL": 359.4, "Kr–C": 311.7, "Molière": 428.3}, {"distance_Å": 1.0, "r²SCAN": 262.4, "LDA": 258.1, "PBE0": 262.3, "ωB97M-V": 263.5, "Hartree–Fock": 269.6, "MP2": 266.1, "CCSD(T)": 266.7, "ZBL": 232.5, "Kr–C": 197.3, "Molière": 268.5}, {"distance_Å": 1.1, "r²SCAN": 183.2, "LDA": 179.5, "PBE0": 183.1, "ωB97M-V": 184.2, "Hartree–Fock": 189.1, "MP2": 186.3, "CCSD(T)": 186.8, "ZBL": 153.8, "Kr–C": 126.8, "Molière": 170.0}, {"distance_Å": 1.2, "r²SCAN": 129.9, "LDA": 126.8, "PBE0": 129.8, "ωB97M-V": 131.1, "Hartree–Fock": 135.1, "MP2": 132.6, "CCSD(T)": 133.0, "ZBL": 103.7, "Kr–C": 82.56, "Molière": 108.6}, {"distance_Å": 1.3, "r²SCAN": 93.33, "LDA": 90.61, "PBE0": 93.23, "ωB97M-V": 94.38, "Hartree–Fock": 97.99, "MP2": 95.53, "CCSD(T)": 95.95, "ZBL": 71.24, "Kr–C": 54.26, "Molière": 69.81}, {"distance_Å": 1.4, "r²SCAN": 68.19, "LDA": 65.5, "PBE0": 67.95, "ωB97M-V": 68.69, "Hartree–Fock": 72.39, "MP2": 69.58, "CCSD(T)": 69.94, "ZBL": 49.74, "Kr–C": 35.93, "Molière": 45.16}, {"distance_Å": 1.5, "r²SCAN": 50.32, "LDA": 47.83, "PBE0": 50.05, "ωB97M-V": 50.68, "Hartree–Fock": 54.0, "MP2": 51.27, "CCSD(T)": 51.59, "ZBL": 35.25, "Kr–C": 23.94, "Molière": 29.36}, {"distance_Å": 1.6, "r²SCAN": 37.16, "LDA": 34.99, "PBE0": 36.87, "ωB97M-V": 37.43, "Hartree–Fock": 40.34, "MP2": 37.95, "CCSD(T)": 38.23, "ZBL": 25.33, "Kr–C": 16.03, "Molière": 19.17}, {"distance_Å": 1.8, "r²SCAN": 20.42, "LDA": 18.87, "PBE0": 20.23, "ωB97M-V": 20.73, "Hartree–Fock": 22.82, "MP2": 21.03, "CCSD(T)": 21.25, "ZBL": 13.55, "Kr–C": 7.281, "Molière": 8.27}, {"distance_Å": 2.0, "r²SCAN": 11.26, "LDA": 10.11, "PBE0": 11.12, "ωB97M-V": 11.47, "Hartree–Fock": 12.97, "MP2": 11.67, "CCSD(T)": 11.83, "ZBL": 7.535, "Kr–C": 3.351, "Molière": 3.612}, {"distance_Å": 2.2, "r²SCAN": 6.162, "LDA": 5.305, "PBE0": 6.063, "ωB97M-V": 6.279, "Hartree–Fock": 7.334, "MP2": 6.411, "CCSD(T)": 6.525, "ZBL": 4.321, "Kr–C": 1.558, "Molière": 1.593}, {"distance_Å": 2.4, "r²SCAN": 3.32, "LDA": 2.697, "PBE0": 3.262, "ωB97M-V": 3.382, "Hartree–Fock": 4.116, "MP2": 3.467, "CCSD(T)": 3.543, "ZBL": 2.536, "Kr–C": 0.731, "Molière": 0.709}, {"distance_Å": 2.6, "r²SCAN": 1.759, "LDA": 1.31, "PBE0": 1.732, "ωB97M-V": 1.786, "Hartree–Fock": 2.299, "MP2": 1.842, "CCSD(T)": 1.893, "ZBL": 1.515, "Kr–C": 0.345, "Molière": 0.317}, {"distance_Å": 2.8, "r²SCAN": 0.915, "LDA": 0.594, "PBE0": 0.912, "ωB97M-V": 0.923, "Hartree–Fock": 1.288, "MP2": 0.964, "CCSD(T)": 0.997, "ZBL": 0.917, "Kr–C": 0.164, "Molière": 0.143}, {"distance_Å": 3.0, "r²SCAN": 0.469, "LDA": 0.239, "PBE0": 0.48, "ωB97M-V": 0.467, "Hartree–Fock": 0.732, "MP2": 0.5, "CCSD(T)": 0.521, "ZBL": 0.561, "Kr–C": 0.078, "Molière": 0.065}, {"distance_Å": 3.25, "r²SCAN": 0.201, "LDA": 0.045, "PBE0": 0.219, "ωB97M-V": 0.196, "Hartree–Fock": 0.38, "MP2": 0.222, "CCSD(T)": 0.232, "ZBL": 0.307, "Kr–C": 0.031, "Molière": 0.024}, {"distance_Å": 3.5, "r²SCAN": 0.088, "LDA": -0.024, "PBE0": 0.105, "ωB97M-V": 0.083, "Hartree–Fock": 0.215, "MP2": 0.103, "CCSD(T)": 0.108, "ZBL": 0.169, "Kr–C": 0.013, "Molière": 0.009}, {"distance_Å": 3.75, "r²SCAN": 0.041, "LDA": -0.045, "PBE0": 0.053, "ωB97M-V": 0.038, "Hartree–Fock": 0.136, "MP2": 0.053, "CCSD(T)": 0.053, "ZBL": 0.094, "Kr–C": 0.005, "Molière": 0.003}], "closest_approach": {"about": "The turning point of a head-on collision with that energy in the centre-of-mass frame, by interpolating each method's energies.", "values": [{"energy_eV": 1, "distance_Å": {"r²SCAN": 2.773, "LDA": 2.671, "PBE0": 2.771, "ωB97M-V": 2.776, "Hartree–Fock": 2.889, "MP2": 2.789, "CCSD(T)": 2.799, "ZBL": 2.765, "Kr–C": 2.317, "Molière": 2.315}, "formulas'_errors_in_%_of_r²SCAN's_distance": {"ZBL": -0.3, "Kr–C": -16.4, "Molière": -16.5}, "of_the_methods_but_Hartree–Fock": {"spread_in_%_of_r²SCAN's_distance": 4.6, "against_ZBL": "they disagree on the sign"}}, {"energy_eV": 3, "distance_Å": {"r²SCAN": 2.432, "LDA": 2.369, "PBE0": 2.427, "ωB97M-V": 2.438, "Hartree–Fock": 2.509, "MP2": 2.446, "CCSD(T)": 2.454, "ZBL": 2.336, "Kr–C": 2.029, "Molière": 2.045}, "formulas'_errors_in_%_of_r²SCAN's_distance": {"ZBL": -4.0, "Kr–C": -16.6, "Molière": -15.9}, "of_the_methods_but_Hartree–Fock": {"spread_in_%_of_r²SCAN's_distance": 3.5, "against_ZBL": "all stop the atoms farther apart"}}, {"energy_eV": 10, "distance_Å": {"r²SCAN": 2.04, "LDA": 2.003, "PBE0": 2.035, "ωB97M-V": 2.046, "Hartree–Fock": 2.091, "MP2": 2.052, "CCSD(T)": 2.057, "ZBL": 1.902, "Kr–C": 1.719, "Molière": 1.755}, "formulas'_errors_in_%_of_r²SCAN's_distance": {"ZBL": -6.8, "Kr–C": -15.7, "Molière": -14.0}, "of_the_methods_but_Hartree–Fock": {"spread_in_%_of_r²SCAN's_distance": 2.6, "against_ZBL": "all stop the atoms farther apart"}}, {"energy_eV": 30, "distance_Å": {"r²SCAN": 1.671, "LDA": 1.649, "PBE0": 1.668, "ωB97M-V": 1.674, "Hartree–Fock": 1.703, "MP2": 1.679, "CCSD(T)": 1.682, "ZBL": 1.548, "Kr–C": 1.444, "Molière": 1.495}, "formulas'_errors_in_%_of_r²SCAN's_distance": {"ZBL": -7.3, "Kr–C": -13.6, "Molière": -10.5}, "of_the_methods_but_Hartree–Fock": {"spread_in_%_of_r²SCAN's_distance": 1.9, "against_ZBL": "all stop the atoms farther apart"}}, {"energy_eV": 100, "distance_Å": {"r²SCAN": 1.279, "LDA": 1.27, "PBE0": 1.278, "ωB97M-V": 1.282, "Hartree–Fock": 1.293, "MP2": 1.286, "CCSD(T)": 1.287, "ZBL": 1.21, "Kr–C": 1.155, "Molière": 1.219}, "formulas'_errors_in_%_of_r²SCAN's_distance": {"ZBL": -5.4, "Kr–C": -9.7, "Molière": -4.7}, "of_the_methods_but_Hartree–Fock": {"spread_in_%_of_r²SCAN's_distance": 1.3, "against_ZBL": "all stop the atoms farther apart"}}, {"energy_eV": 300, "distance_Å": {"r²SCAN": 0.965, "LDA": 0.961, "PBE0": 0.965, "ωB97M-V": 0.966, "Hartree–Fock": 0.971, "MP2": 0.968, "CCSD(T)": 0.969, "ZBL": 0.941, "Kr–C": 0.908, "Molière": 0.976}, "formulas'_errors_in_%_of_r²SCAN's_distance": {"ZBL": -2.5, "Kr–C": -5.9, "Molière": 1.2}, "of_the_methods_but_Hartree–Fock": {"spread_in_%_of_r²SCAN's_distance": 0.8, "against_ZBL": "all stop the atoms farther apart"}}, {"energy_eV": 1000, "distance_Å": {"r²SCAN": 0.698, "LDA": 0.696, "PBE0": 0.697, "ωB97M-V": 0.698, "Hartree–Fock": 0.7, "MP2": 0.699, "CCSD(T)": 0.699, "ZBL": 0.686, "Kr–C": 0.666, "Molière": 0.725}, "formulas'_errors_in_%_of_r²SCAN's_distance": {"ZBL": -1.6, "Kr–C": -4.5, "Molière": 4.0}, "of_the_methods_but_Hartree–Fock": {"spread_in_%_of_r²SCAN's_distance": 0.5, "against_ZBL": "all stop the atoms farther apart"}}, {"energy_eV": 3000, "distance_Å": {"r²SCAN": 0.489, "LDA": 0.4882, "PBE0": 0.4889, "ωB97M-V": 0.4891, "Hartree–Fock": 0.4899, "MP2": 0.4896, "CCSD(T)": 0.4897, "ZBL": 0.4912, "Kr–C": 0.4789, "Molière": 0.517}, "formulas'_errors_in_%_of_r²SCAN's_distance": {"ZBL": 0.5, "Kr–C": -2.1, "Molière": 5.7}, "of_the_methods_but_Hartree–Fock": {"spread_in_%_of_r²SCAN's_distance": 0.3, "against_ZBL": "all stop the atoms closer together"}}]}, "momentum_transfer_cross_section": {"about": "The classical scattering integral of 1 − cos θ over the impact area, at that energy in the centre-of-mass frame, by our own quadrature. A calculated curve counts only where it's positive, so the pair's attraction is left out. The nuclear stopping is the energy that the moving atom loses to one at rest, integrated over the impact area, and so is that area times half its loss in a head-on collision. It's for the elements' mean masses, and leaves out electronic stopping.", "values": [{"energy_eV": 100, "area_Å²": {"r²SCAN": 6.11, "LDA": 6.0, "PBE0": 6.09, "ωB97M-V": 6.13, "Hartree–Fock": 6.28, "MP2": 6.16, "CCSD(T)": 6.18, "ZBL": 5.32, "Kr–C": 4.8, "Molière": 5.27}, "formulas'_errors_in_%_of_r²SCAN's_area": {"ZBL": -12.8, "Kr–C": -21.4, "Molière": -13.7}, "nuclear_stopping": {"Kr on Cs": {"energy_in_the_laboratory_eV": 163, "eV_Å²": {"r²SCAN": 472.0, "ZBL": 412.0}}, "Cs on Kr": {"energy_in_the_laboratory_eV": 259, "eV_Å²": {"r²SCAN": 749.0, "ZBL": 653.0}}}}, {"energy_eV": 300, "area_Å²": {"r²SCAN": 3.57, "LDA": 3.53, "PBE0": 3.57, "ωB97M-V": 3.58, "Hartree–Fock": 3.63, "MP2": 3.6, "CCSD(T)": 3.6, "ZBL": 3.29, "Kr–C": 3.06, "Molière": 3.48}, "formulas'_errors_in_%_of_r²SCAN's_area": {"ZBL": -7.7, "Kr–C": -14.3, "Molière": -2.4}, "nuclear_stopping": {"Kr on Cs": {"energy_in_the_laboratory_eV": 489, "eV_Å²": {"r²SCAN": 827.0, "ZBL": 764.0}}, "Cs on Kr": {"energy_in_the_laboratory_eV": 776, "eV_Å²": {"r²SCAN": 1310.0, "ZBL": 1210.0}}}}, {"energy_eV": 1000, "area_Å²": {"r²SCAN": 1.87, "LDA": 1.86, "PBE0": 1.87, "ωB97M-V": 1.88, "Hartree–Fock": 1.89, "MP2": 1.88, "CCSD(T)": 1.88, "ZBL": 1.81, "Kr–C": 1.7, "Molière": 2.01}, "formulas'_errors_in_%_of_r²SCAN's_area": {"ZBL": -3.2, "Kr–C": -9.0, "Molière": 7.3}, "nuclear_stopping": {"Kr on Cs": {"energy_in_the_laboratory_eV": 1631, "eV_Å²": {"r²SCAN": 1450.0, "ZBL": 1400.0}}, "Cs on Kr": {"energy_in_the_laboratory_eV": 2586, "eV_Å²": {"r²SCAN": 2300.0, "ZBL": 2220.0}}}}, {"energy_eV": 3000, "area_Å²": {"r²SCAN": 0.978, "LDA": 0.975, "PBE0": 0.978, "ωB97M-V": 0.979, "Hartree–Fock": 0.983, "MP2": 0.982, "CCSD(T)": 0.982, "ZBL": 0.967, "Kr–C": 0.916, "Molière": 1.08}, "formulas'_errors_in_%_of_r²SCAN's_area": {"ZBL": -1.2, "Kr–C": -6.3, "Molière": 10.7}, "nuclear_stopping": {"Kr on Cs": {"energy_in_the_laboratory_eV": 4892, "eV_Å²": {"r²SCAN": 2270.0, "ZBL": 2240.0}}, "Cs on Kr": {"energy_in_the_laboratory_eV": 7758, "eV_Å²": {"r²SCAN": 3600.0, "ZBL": 3560.0}}}}]}, "electronic_states": {"about": "In r²SCAN. The screening is the energy as a share of the bare nuclei's repulsion. The spin is the excess of electrons with one spin over those with the other, or 2S. Where S² is well over S(S + 1), the determinant mixes several spin states, and its spin needn't be the true ground state's. Other methods' spins are given where their lowest configuration's differs. A dipole is positive if the second atom's end is. The next configuration's energy is over the lowest's, and is given only where one that was run lies within 1 eV. It has to differ in its numbers of σ, π, δ or φ electrons, or of doubly filled orbitals.", "values": [{"distance_Å": 0.3, "screening": 0.12, "electrons": "32 σ, 39 π, 16 δ, 4 φ", "spin": 1, "S²": 0.76, "highest_filled_level_eV": -3.5, "dipole_D": -3.42, "starts_tried": 12}, {"distance_Å": 0.35, "screening": 0.0958, "electrons": "32 σ, 39 π, 16 δ, 4 φ", "spin": 1, "S²": 0.75, "highest_filled_level_eV": -2.68, "dipole_D": -3.77, "next_configuration_eV": 0.73, "starts_tried": 15}, {"distance_Å": 0.4, "screening": 0.0753, "electrons": "34 σ, 37 π, 16 δ, 4 φ", "spin": 1, "S²": 0.76, "highest_filled_level_eV": -2.51, "dipole_D": -2.8, "next_configuration_eV": 0.61, "starts_tried": 25}, {"distance_Å": 0.45, "screening": 0.0602, "electrons": "35 σ, 36 π, 16 δ, 4 φ", "spin": 1, "S²": 0.75, "highest_filled_level_eV": -3.94, "dipole_D": 0.23, "starts_tried": 22}, {"distance_Å": 0.5, "screening": 0.0493, "electrons": "36 σ, 36 π, 16 δ, 3 φ", "spin": 1, "S²": 0.75, "highest_filled_level_eV": -3.98, "dipole_D": -0.4, "spin_in_other_methods": {"Hartree–Fock": 5}, "next_configuration_eV": 0.35, "starts_tried": 31}, {"distance_Å": 0.6, "screening": 0.0346, "electrons": "36 σ, 39 π, 15 δ, 1 φ", "spin": 5, "S²": 8.78, "highest_filled_level_eV": -3.42, "dipole_D": -1.0, "starts_tried": 30}, {"distance_Å": 0.7, "screening": 0.0243, "electrons": "36 σ, 40 π, 15 δ", "spin": 1, "S²": 0.75, "highest_filled_level_eV": -2.97, "dipole_D": -0.7, "starts_tried": 17}, {"distance_Å": 0.8, "screening": 0.017, "electrons": "36 σ, 40 π, 15 δ", "spin": 1, "S²": 0.75, "highest_filled_level_eV": -2.61, "dipole_D": -0.03, "starts_tried": 16}, {"distance_Å": 0.9, "screening": 0.0123, "electrons": "36 σ, 40 π, 15 δ", "spin": 1, "S²": 0.75, "highest_filled_level_eV": -2.32, "dipole_D": 0.35, "next_configuration_eV": 0.89, "starts_tried": 14}, {"distance_Å": 1.0, "screening": 0.00921, "electrons": "36 σ, 40 π, 15 δ", "spin": 1, "S²": 0.75, "highest_filled_level_eV": -2.01, "dipole_D": 0.34, "spin_in_other_methods": {"Hartree–Fock": 3}, "next_configuration_eV": 0.5, "starts_tried": 15}, {"distance_Å": 1.1, "screening": 0.00707, "electrons": "37 σ, 40 π, 14 δ", "spin": 3, "S²": 3.76, "highest_filled_level_eV": -2.7, "dipole_D": 0.74, "spin_in_other_methods": {"LDA": 1, "PBE0": 1, "ωB97M-V": 1}, "next_configuration_eV": 0.07, "starts_tried": 18}, {"distance_Å": 1.2, "screening": 0.00547, "electrons": "37 σ, 40 π, 14 δ", "spin": 3, "S²": 3.76, "highest_filled_level_eV": -2.86, "dipole_D": 0.71, "next_configuration_eV": 0.81, "starts_tried": 19}, {"distance_Å": 1.3, "screening": 0.00426, "electrons": "37 σ, 40 π, 14 δ", "spin": 3, "S²": 3.76, "highest_filled_level_eV": -2.66, "dipole_D": 0.54, "next_configuration_eV": 0.78, "starts_tried": 18}, {"distance_Å": 1.4, "screening": 0.00335, "electrons": "38 σ, 40 π, 13 δ", "spin": 1, "S²": 0.82, "highest_filled_level_eV": -2.73, "dipole_D": 0.79, "spin_in_other_methods": {"Hartree–Fock": 3}, "next_configuration_eV": 0.08, "starts_tried": 19}, {"distance_Å": 1.5, "screening": 0.00265, "electrons": "38 σ, 40 π, 13 δ", "spin": 1, "S²": 1.05, "highest_filled_level_eV": -2.23, "dipole_D": -0.3, "next_configuration_eV": 0.07, "starts_tried": 18}, {"distance_Å": 1.6, "screening": 0.00209, "electrons": "39 σ, 40 π, 12 δ", "spin": 1, "S²": 0.75, "highest_filled_level_eV": -2.54, "dipole_D": -1.33, "next_configuration_eV": 0.6, "starts_tried": 15}, {"distance_Å": 1.8, "screening": 0.00129, "electrons": "39 σ, 40 π, 12 δ", "spin": 1, "S²": 0.75, "highest_filled_level_eV": -2.44, "dipole_D": -0.56, "starts_tried": 8}, {"distance_Å": 2.0, "screening": 0.00079, "electrons": "39 σ, 40 π, 12 δ", "spin": 1, "S²": 0.75, "highest_filled_level_eV": -2.29, "dipole_D": 0.1, "starts_tried": 8}, {"distance_Å": 2.2, "screening": 0.000475, "electrons": "39 σ, 40 π, 12 δ", "spin": 1, "S²": 0.75, "highest_filled_level_eV": -2.21, "dipole_D": 0.2, "starts_tried": 8}, {"distance_Å": 2.4, "screening": 0.000279, "electrons": "39 σ, 40 π, 12 δ", "spin": 1, "S²": 0.75, "highest_filled_level_eV": -2.17, "dipole_D": -0.12, "starts_tried": 8}, {"distance_Å": 2.6, "screening": 0.00016, "electrons": "39 σ, 40 π, 12 δ", "spin": 1, "S²": 0.75, "highest_filled_level_eV": -2.16, "dipole_D": -0.61, "starts_tried": 8}, {"distance_Å": 2.8, "screening": 8.99e-05, "electrons": "39 σ, 40 π, 12 δ", "spin": 1, "S²": 0.75, "highest_filled_level_eV": -2.16, "dipole_D": -1.05, "starts_tried": 8}, {"distance_Å": 3.0, "screening": 4.94e-05, "electrons": "39 σ, 40 π, 12 δ", "spin": 1, "S²": 0.75, "highest_filled_level_eV": -2.16, "dipole_D": -1.36, "starts_tried": 8}, {"distance_Å": 3.25, "screening": 2.3e-05, "electrons": "39 σ, 40 π, 12 δ", "spin": 1, "S²": 0.75, "highest_filled_level_eV": -2.18, "dipole_D": -1.57, "starts_tried": 8}, {"distance_Å": 3.5, "screening": 1.08e-05, "electrons": "39 σ, 40 π, 12 δ", "spin": 1, "S²": 0.75, "highest_filled_level_eV": -2.2, "dipole_D": -1.57, "starts_tried": 8}, {"distance_Å": 3.75, "screening": 5.36e-06, "electrons": "39 σ, 40 π, 12 δ", "spin": 1, "S²": 0.75, "highest_filled_level_eV": -2.22, "dipole_D": -1.45, "starts_tried": 8}]}, "convergence_with_the_basis": [{"distance_Å": 0.5, "r²SCAN_eV": {"double_zeta": 2849.2, "triple_zeta": 2812.1, "quadruple_zeta": 2803.4}, "triple_over_quadruple_in_%": 0.3}, {"distance_Å": 1.0, "r²SCAN_eV": {"double_zeta": 265.5, "triple_zeta": 262.4, "quadruple_zeta": 261.3}, "triple_over_quadruple_in_%": 0.4}, {"distance_Å": 1.6, "r²SCAN_eV": {"double_zeta": 37.35, "triple_zeta": 37.16, "quadruple_zeta": 37.03}, "triple_over_quadruple_in_%": 0.4}, {"distance_Å": 2.4, "r²SCAN_eV": {"double_zeta": 3.367, "triple_zeta": 3.32, "quadruple_zeta": 3.3}, "triple_over_quadruple_in_%": 0.6}], "against_VASP": {"about": "How close VASP's PAW files can come. These are other runs than those above: r²SCAN without spin and with Fermi smearing of 0.3 eV, for the pair and its atoms, so that both codes treat spin and occupations alike. The values are free energies. VASP had its PBE-made files, a cubic box of 11 Å and the stated cutoff. Its error is against PySCF with all electrons, and includes those of its frozen cores, its overlapping spheres, its cutoff and its box, and that of PySCF's basis. The box's reached 3.5% in tests with Cs, at 3 eV. VASP's error is given as a percentage only where the all-electron repulsion is over 3 eV. A null is a run that didn't converge or finish, as VASP's may not where its spheres overlap far.", "values": [{"distance_Å": 1.0, "all_electrons_eV": 262.4, "VASP_eV": {"Kr and Cs_sv at 400 eV": 257.2, "Kr_GW and Cs_sv_GW at 900 eV": 251.4}, "error_in_%": {"Kr and Cs_sv at 400 eV": -2.0, "Kr_GW and Cs_sv_GW at 900 eV": -4.2}}, {"distance_Å": 1.1, "all_electrons_eV": 183.2, "VASP_eV": {"Kr and Cs_sv at 400 eV": 185.6, "Kr_GW and Cs_sv_GW at 900 eV": 185.8}, "error_in_%": {"Kr and Cs_sv at 400 eV": 1.3, "Kr_GW and Cs_sv_GW at 900 eV": 1.4}}, {"distance_Å": 1.2, "all_electrons_eV": 130.4, "VASP_eV": {"Kr and Cs_sv at 400 eV": 134.0, "Kr_GW and Cs_sv_GW at 900 eV": 135.7}, "error_in_%": {"Kr and Cs_sv at 400 eV": 2.8, "Kr_GW and Cs_sv_GW at 900 eV": 4.1}}, {"distance_Å": 1.3, "all_electrons_eV": 93.78, "VASP_eV": {"Kr and Cs_sv at 400 eV": 97.24, "Kr_GW and Cs_sv_GW at 900 eV": 98.54}, "error_in_%": {"Kr and Cs_sv at 400 eV": 3.7, "Kr_GW and Cs_sv_GW at 900 eV": 5.1}}, {"distance_Å": 1.4, "all_electrons_eV": 68.1, "VASP_eV": {"Kr and Cs_sv at 400 eV": 71.32, "Kr_GW and Cs_sv_GW at 900 eV": 71.85}, "error_in_%": {"Kr and Cs_sv at 400 eV": 4.7, "Kr_GW and Cs_sv_GW at 900 eV": 5.5}}, {"distance_Å": 1.5, "all_electrons_eV": 50.09, "VASP_eV": {"Kr and Cs_sv at 400 eV": 52.9, "Kr_GW and Cs_sv_GW at 900 eV": 52.81}, "error_in_%": {"Kr and Cs_sv at 400 eV": 5.6, "Kr_GW and Cs_sv_GW at 900 eV": 5.4}}, {"distance_Å": 1.6, "all_electrons_eV": 37.09, "VASP_eV": {"Kr and Cs_sv at 400 eV": 39.31, "Kr_GW and Cs_sv_GW at 900 eV": 38.75}, "error_in_%": {"Kr and Cs_sv at 400 eV": 6.0, "Kr_GW and Cs_sv_GW at 900 eV": 4.5}}, {"distance_Å": 1.8, "all_electrons_eV": 20.44, "VASP_eV": {"Kr and Cs_sv at 400 eV": 21.55, "Kr_GW and Cs_sv_GW at 900 eV": 20.74}, "error_in_%": {"Kr and Cs_sv at 400 eV": 5.4, "Kr_GW and Cs_sv_GW at 900 eV": 1.5}}, {"distance_Å": 2.0, "all_electrons_eV": 11.27, "VASP_eV": {"Kr and Cs_sv at 400 eV": 11.74, "Kr_GW and Cs_sv_GW at 900 eV": 11.28}, "error_in_%": {"Kr and Cs_sv at 400 eV": 4.2, "Kr_GW and Cs_sv_GW at 900 eV": 0.1}}, {"distance_Å": 2.2, "all_electrons_eV": 6.157, "VASP_eV": {"Kr and Cs_sv at 400 eV": 6.339, "Kr_GW and Cs_sv_GW at 900 eV": 6.146}, "error_in_%": {"Kr and Cs_sv at 400 eV": 3.0, "Kr_GW and Cs_sv_GW at 900 eV": -0.2}}, {"distance_Å": 2.4, "all_electrons_eV": 3.304, "VASP_eV": {"Kr and Cs_sv at 400 eV": 3.364, "Kr_GW and Cs_sv_GW at 900 eV": 3.284}, "error_in_%": {"Kr and Cs_sv at 400 eV": 1.8, "Kr_GW and Cs_sv_GW at 900 eV": -0.6}}]}, "run_times": ["a free atom's levels in PySCF, in r²SCAN and then Hartree–Fock, to choose its frozen core, 2 runs (1 atoms): 3 to 6 s each on 16 vCPUs (AMD EPYC, Intel Xeon).", "all-electron runs of a free atom in PySCF: a search of its configurations in r²SCAN, and then LDA, PBE0, ωB97M-V, Hartree–Fock, MP2 and CCSD(T), 2 runs (1 atoms): 43 to 44 s each on 16 vCPUs (AMD EPYC, Intel Xeon).", "all-electron runs of the pair at each distance in PySCF: a search of its configurations in r²SCAN, and then LDA, PBE0, ωB97M-V, Hartree–Fock, MP2 and CCSD(T) (2 atoms): 4,482 s on 32 vCPUs (Intel Xeon).", "a search of the pair's configurations, in all-electron Hartree–Fock in PySCF (2 atoms): 1,460 s on 16 vCPUs (AMD EPYC).", "all-electron r²SCAN single points without spin in PySCF, of the pair and its atoms (2 atoms): 90 s on 16 vCPUs (AMD EPYC)."]}